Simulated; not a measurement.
{"formula": "Ca2Zr3O8", "space_group": "C2/m", "property": "point defect", "of": {"defect": "interstitial H"}, "method": {"name": "r²SCAN supercell at one k-point, searched from several starting structures in PBEsol, corrected for its size, and set against HSE06's band edges", "program": "VASP 6.6.1, with our DFT code for the band edges and the permittivity, and pydefect 0.10.1 for the correction", "known_error": "Hydrogen's levels were 0.07 eV from measured ones on average in eight semiconductors, though in wide gaps it came out deep where a shallow state is also seen; formation energies were 0.5 eV off for Schottky and Frenkel pairs, nearly all in halides, and a like calculation of neutral oxygen vacancies was 0.8 eV off."}, "notes": ["Charges from +1 to −1 were calculated, in a supercell of 65 atoms whose images lie 9.7 Å apart. There, at one mean-value k-point, away from Γ, VASP relaxed eleven defect structures with PBEsol, and then, with r²SCAN, the best at each charge that the defect held. A relaxation stops, often at its first step in the second functional, once it is predicted to gain under 4 meV more in the first or 8 meV in the second, and that gain is counted. One that runs out of steps may have up to 50 meV left. The size correction (after Kumagai and Oba) uses a static permittivity of 10.7 to 19.2 by axis.", "Only its likeliest places were calculated, so a lower one may have been missed. Only the nearest neighbours are listed, so longer bonds may be left out. HSE06 often makes so wide a gap too narrow, by a few tenths of an eV or, in the widest, by over 2 eV, so levels may lie further from one edge or both than is given, and one just inside the true gap may be missed. The edges' error also passes into the formation energies of charged states, and of those with a shallow or localised carrier.", "The remaining notes are on the crystal's structure and ground state.", "The gap in r²SCAN is typically 20 to 30% too narrow, by our tests."], "caution": "The crystal's structure or ground state is in some doubt; see the notes after the results.", "structure": {"cell": {"a": 11.301, "b": 6.514, "c": 5.422, "beta": 111.2}, "sites": [["Ca", "4i", 0.2799, 0, 0.849], ["Zr", "2a", 0, 0, 0], ["Zr", "4h", 0, 0.2639, 0.5], ["O", "4i", 0.1017, 0, 0.4138], ["O", "4i", 0.3968, 0, 0.5687], ["O", "8j", 0.1109, 0.2185, 0.8974]], "relaxed_in": "r²SCAN", "starting_structure": "a calculated one from the Open Quantum Materials Database"}, "values": {"host_band_gap_eV": 5.39, "stable_charges": [1, -1], "transition_levels": [{"charges": "+1/-1", "above_valence_band_eV": 4.28, "below_conduction_band_eV": 1.12}], "formation_energy_with_fermi_level_at_valence_band_top_eV": {"+1": -2.6, "-1": 5.95}, "formation_energy_with_fermi_level_in_mid_gap_eV": 0.09, "growth_for_these_energies": {"favours_the_defect": "most", "chemical_potentials_from_elements_at_0_K_eV": {"H": -0.71}, "in_equilibrium_with": ["H₂ gas at 1000 K and 1 bar"]}}, "ground_state": {"method": "r²SCAN", "program": "our DFT code", "energy_above_hull_meV_per_atom": 59, "magnetic_order": "none"}, "notes_on_the_results": {"notes": ["Aligned by the mean electrostatic potential, HSE06's valence-band top lies 0.72 eV below r²SCAN's, and its conduction-band bottom 0.36 eV above r²SCAN's, whose gap is 4.32 eV with the supercell's settings. Unless it is said below, a deep level stays put while those edges move, so its depth changes by that edge's shift.", "The level (+1/−1) takes more than one electron at once (negative U), and there the charge 0 lies 0.46 eV higher with its electron self-trapped (and its self-interaction taken out).", "At a charge of +1, it has 1 O at 1.00 Å. At a charge of −1, it has 1 Zr at 1.94 Å, 1 Ca at 2.19 Å and 2 O at 2.23 to 2.32 Å.", "The following capture's numbers are only for information, and aren't settled, since one of its two states is never stable. At a charge of 0 the defect can capture a hole from the valence-band top, which frees 4.74 eV. The atoms then move, by 2.4 amu^½ Å in mass-weighted distance, and give 1.23 eV to phonons, so the emission peaks at 3.51 eV. Of that relaxation, 0.39 eV is the correction for the cell's size, mostly for the ions' polarisation beyond it. The motion and its forces are only those within the cell. By the forces that set off that motion, the phonons' mean energy is 66 meV, and so the Huang–Rhys factor is 19. That makes the band 0.67 eV wide at half its height in the cold, and 0.73 eV at 300 K. The two states' parabolas cross 2.5 eV up, which is the classical barrier to capture without light. Any error in HSE06's gap passes into these energies. This capture is at the level (+1/0), 4.74 eV above the valence-band top and 0.65 eV below the conduction-band bottom. That isn't among the levels above, since the state at a charge of 0 misses being stable by 0.46 eV where it comes nearest. In that state the electron traps itself. It is shared by two Zr, which close from 3.22 to 2.98 Å and hold 41% of its orbital each.", "With the Fermi level at the valence-band top, the formation energy is 2.14 eV at a charge of 0. By these runs that charge is never stable.", "H₂ is taken as no richer than at 1000 K and 1 bar, and all else is at 0 K. Steam and hydrogen's other gaseous compounds are counted only as solids at 0 K, so in a crystal that hydrogen reduces easily the true formation energy is higher. With the Fermi level less than 2.60 eV above the valence-band top its energy is below zero, so it would form until it had pushed the Fermi level back.", "The remaining notes are on the crystal's structure and ground state.", "Learned potentials relaxed some other structures of this formula and put them higher, and DFT didn't calculate them, so one may still be lower."]}, "run_times": {"this_property": ["Our DFT code, r²SCAN single point (13 atoms, 60 k-points): 6 s on 4 vCPUs (Intel Xeon Platinum 8488C).", "Our DFT code, HSE06 single point with band energies (13 atoms, 30 k-points, bands at 6 k-points): 40 s on 16 vCPUs (AMD EPYC).", "Our DFT code, r²SCAN single point with band energies (13 atoms, 135 k-points, bands at 4 k-points): 13 s on 4 vCPUs (Intel Xeon 6975P-C).", "Our DFT code, r²SCAN DFPT Γ-point phonons, permittivity and Born charges with their ground state (13 atoms, 60 k-points, further k-points of its own for the field's response): 16 s on 16 vCPUs (AMD EPYC).", "pydefect, finite-size charge corrections, 17 runs: 2 to 4 s each on 4 vCPUs (AMD EPYC), summing to 41 s.", "Its runs, timed or not, include those on the perfect crystal, and any on an element, but not those behind its hull of competing phases."]}}